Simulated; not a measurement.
{"formula": "V5Cr4Rh", "space_group": "P4/mmm", "property": "magnetic moments under pressure", "method": {"name": "r²SCAN, from cells of slightly less and more volume with the shape and atoms relaxed, at 0 K", "program": "dft", "known_error": "In our tests of r²SCAN on three strongly magnetic metals, the net moment's fall with pressure was within 12% of the measured one in two of them, but three times too small in YFe₂, and in 29 crystals whose d ln m/d ln V was 1 or more, another meta-GGA found no magnetic order in half, and typically differed by a factor of two in the rest."}, "notes": ["r²SCAN can give V, Cr or Mn moments that are too large, or that the real metal lacks, and may then make it far too soft. In one test, on ten metals in which a third or more of the atoms were of those elements and had at least 1 μB, three bulk moduli were 24 to 43% below the measured ones, and the rest within 18%.", "The remaining notes are on the crystal's structure and ground state.", "r²SCAN puts the magnetic metals Cr, Fe and Co too low in energy beside many of their compounds, so one that has been made can seem unstable, most of all where that element is among its competing phases.", "r²SCAN can give a metal moments that are too large, or that the real one lacks, and can choose the wrong order."], "values": {"log_moment_slope_with_log_volume": 5.69, "hydrostatic_bulk_modulus_GPa": 141}, "structure": {"cell": {"a": 2.945, "c": 14.808}, "sites": [["V", "1a", 0, 0, 0], ["V", "2g", 0, 0, 0.1984], ["V", "2g", 0, 0, 0.3919], ["Cr", "2h", 0.5, 0.5, 0.0993], ["Cr", "2h", 0.5, 0.5, 0.2985], ["Rh", "1d", 0.5, 0.5, 0.5]], "relaxed_in": "r²SCAN", "starting_structure": "a calculated one from the Alexandria database"}, "ground_state": {"method": "r²SCAN", "program": "dft", "energy_above_hull_meV_per_atom": 63, "magnetic_order": "ferrimagnetic"}, "notes_on_the_results": {"notes": ["With 2% less and more volume (steps of 0.02 in ln V), and the shape and atoms relaxed, in the same magnetic order, the pressure changes by +2.96 and −2.66 GPa, which is a bulk modulus of 141 GPa. Each 1% of volume changes a by 0.34% and c by 0.33%.", "The integral of the spin density's size, which is 1.22 μB per atom, changes by −11.88% when squeezed and by +10.88% when stretched, so d ln m/d ln V is 5.69. The net moment changes by +0.018 and −0.024 μB per formula unit."]}, "run_times": {"this_property": ["r²SCAN relaxation in a fixed cell, 5 runs (10 atoms, 676 k-points, spin-polarised): from 18 s (1 step) to 25 s (3 steps) on 16 vCPUs (AMD EPYC), summing to 1.9 min."]}}